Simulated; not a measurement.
{"film": "amorphous In–Ga oxide (In:Ga = 1:1)", "defect": "an oxygen vacancy", "method": "Plane-wave PAW DFT in VASP 6.6.1, with the potentials In_d, Ga_d_GW, Zn, O and H, at 450 eV, in a periodic amorphous cell of about 72 metal atoms, made self-consistent at the one k-point (¼, ¼, ¼). Each run begins with a rough one in PBEsol, which in a charged cell gives a BRMIX warning, as it starts from neutral atoms. Every run is a single point at a structure that r²SCAN relaxed in our DFT code, in a cell that a learned potential had quenched. A defect's structure is a minimum from a search about one site. It needn't be the lowest there, nor its charge the stable one. The cell has one defect for about 100 O, and a uniform background cancels any charge. Its O are matched to the perfect film's by the least movement, which also names any vacant site, and a distance from the defect is from the nearest of that site and its H. The O K edge is the absorption of X-rays by one O's 1s electron, in the dipole approximation, as the mean of three polarisations. The cell is made self-consistent, without spin, with a whole 1s electron or half of one taken from that O and from the cell, in the meta-GGA r²SCAN or LAK. With that density held, the empty levels are found at four special k-points. A line's energy is its level, plus the cost in total energy of the whole hole in the same functional, plus one constant for each method, which puts crystalline ZnO's highest peak at 537.6 eV, the median of seven published spectra, which span 1.1 eV. Lines are Gaussians, 1 eV wide at half height, and there are no vibrations or excitations of a second electron. Everything is for 528 to 548 eV. The edge is where the cross-section first reaches 0.25 Mb, the mean energy is weighted by it, and a peak is a maximum that stands out by 3% of the highest. An initial-state shift is the depth of r²SCAN's 1s level with no hole, less the mean in the perfect cell. For that, the levels of the half of the atoms that lie furthest from the defect are aligned with the perfect cell's. The O is the hydroxyl's, or at a vacancy the one within 4 Å whose level the vacancy changes most, up or down. It's compared with the O at the same site of the perfect film. A film's spectrum would be the mean over all its O. The initial-state shifts aren't corrected for the charged defect's periodic images or background. In, Ga and Zn count as bonded to O within 2.65, 2.35 and 2.5 Å, and to H within 2.45, 2.2 and 2.25, and H to O within 1.3.", "film's_making": "The film is modelled by 8 cubic, periodic and stoichiometric cells of 180 atoms, with no surface and no hydrogen of their own. A learned potential cooled each from a melt, at 10 K/ps from 1,900 to 700 K, at no pressure. r²SCAN relaxed the cells to zero pressure, though a cube keeps a shear stress of about 1 GPa, and aged them: it put a vacancy (neutral, and +2) or a proton at each O, or a hydride beside each metal atom, relaxed, undid that and relaxed again, and kept any form that was over 0.04 eV lower with no O–O or metal–metal bond. A wider search can still find lower ones. A sputtered or ALD film isn't made so, and its structure may differ.", "known_errors": "At three sites in r²SCAN with a whole hole, a 3×3×3 mesh in place of the four k-points changed the cross-section by 1% on average, and moved the edge and peaks by at most 0.1 eV, though a faint peak can come or go. No larger cell was tried, and no second code has repeated a spectrum.", "lab_check": "Six measured peaks of crystalline β-Ga₂O₃, In₂O₃ and Mg(OH)₂ were compared with our nearest ones. On the scale that we had fixed beforehand, from the highest peaks of ZnO and MgO, r²SCAN's with a whole hole were 1.0 eV off on average, or 30% of the peaks' spacing, which misses our bar of 15%. That matched different peaks of MgO, so after seeing the spectra we set the scale here on ZnO alone. On it the miss is 0.5 eV (15%) with a whole hole in either functional, which is no fresh test. Half a hole does as well on the oxides, but gives no separate first peak in the hydroxide. The heights weren't checked, and we found no measured spectrum of a film like these or of a defect.", "series": "O K edges: oxygen vacancies in amorphous In–Ga oxide (In:Ga = 1:1)", "cell": {"name": "cell 2, site 133, from a later search", "atoms_with_no_defect": "In36 Ga36 O108", "side_Å": 13.21, "film's_density_g/cm³": 6.02}, "charge": "+2", "metals_about_the_vacant_site_in_the_perfect_film": "InGa3", "atoms_within_4_Å_of_the_defect_or_described_below,_by_their_numbers_in_this_cell,_xyz_in_Å": "the vacant site: 0.00 0.00 0.00; O 164: -0.06 1.76 1.27; O 134: -1.63 -1.00 1.06; Ga 61: 2.06 -0.84 0.24; Ga 59: 1.01 2.04 -0.24; Ga 37: -1.79 -1.11 -0.92; O 73: 0.96 1.19 -1.90; O 156: 1.54 -1.28 -1.45; O 136: 1.27 -1.42 1.80; In 10: -0.25 -0.20 2.64; O 141: 2.51 1.00 0.42; O 137: -1.20 -0.63 -2.64; Ga 41: -0.70 1.15 -2.71; O 142: -3.17 0.15 -0.76; In 2: -3.17 0.45 1.45; O 144: -1.88 -2.89 -0.82; Ga 47: 2.30 0.03 -2.74; O 86: -1.83 2.40 -2.08; O 121: 0.59 3.67 -0.92; O 138: -2.03 0.77 3.20", "about_this_form": ["The perfect film here is a lower form of the cell, to which the search for this defect led."], "O": "atom 134", "is": "the most changed O within 4 Å", "neighbours_(and_how_many_O_each_metal_has)": "Ga at 2.00 Å (4 O), In at 2.15 Å (5 O), In at 2.24 Å (6 O), In at 2.39 Å (6 O)", "from_the_defect_Å": 2.19, "in_the_perfect_film": "In at 2.09 Å (5 O), In at 2.13 Å (6 O), Ga at 2.19 Å (5 O), In at 2.23 Å (6 O)", "moved_from_there_Å": 0.45, "initial-state_shift_in_r²SCAN_eV": 0.53, "of_which_the_change_from_the_perfect_film_eV": 0.84, "absorption_in_the_perfect_film": {"cross-section_in_Mb_at_every_0.5_eV_from_528_eV": {"r²SCAN, whole hole": "0.00 0.00 0.00 0.00 0.02 0.06 0.15 0.32 0.61 0.97 1.10 0.80 0.55 0.49 0.47 0.46 0.48 0.48 0.54 0.63 0.63 0.61 0.73 0.91 0.89 0.73 0.64 0.62 0.57 0.54 0.48 0.40 0.34 0.30 0.27 0.26 0.25 0.25 0.28 0.33 0.38", "r²SCAN, half a hole": "0.00 0.00 0.00 0.01 0.04 0.09 0.19 0.35 0.63 1.04 1.21 0.90 0.63 0.58 0.56 0.55 0.50 0.53 0.63 0.65 0.62 0.67 0.85 1.05 1.02 0.93 0.88 0.78 0.74 0.69 0.59 0.49 0.42 0.36 0.34 0.31 0.29 0.30 0.33 0.38 0.42", "LAK, whole hole": "0.00 0.00 0.00 0.00 0.02 0.08 0.17 0.34 0.62 0.96 1.06 0.76 0.52 0.48 0.46 0.45 0.47 0.46 0.51 0.59 0.58 0.59 0.70 0.86 0.85 0.70 0.63 0.61 0.57 0.54 0.48 0.39 0.32 0.29 0.27 0.26 0.25 0.25 0.28 0.34 0.37"}, "peaks_in_eV_(and_Mb)": {"r²SCAN, whole hole": "532.9 (1.11), 539.7 (0.93)", "r²SCAN, half a hole": "532.9 (1.22), 539.6 (1.07)", "LAK, whole hole": "532.8 (1.08), 539.7 (0.88)"}, "edge_eV": {"r²SCAN, whole hole": 531.34, "r²SCAN, half a hole": 531.22, "LAK, whole hole": 531.27}, "mean_energy_eV": {"r²SCAN, whole hole": 538.44, "r²SCAN, half a hole": 538.6, "LAK, whole hole": 538.45}}, "absorption_with_the_defect": {"cross-section_in_Mb_at_every_0.5_eV_from_528_eV": {"r²SCAN, whole hole": "0.00 0.00 0.00 0.00 0.00 0.02 0.07 0.22 0.65 1.26 1.46 1.15 0.68 0.40 0.37 0.43 0.49 0.50 0.45 0.46 0.53 0.57 0.58 0.67 0.76 0.76 0.68 0.60 0.58 0.55 0.48 0.41 0.39 0.38 0.38 0.38 0.37 0.35 0.33 0.31 0.31", "r²SCAN, half a hole": "0.00 0.00 0.00 0.00 0.01 0.04 0.11 0.27 0.62 1.18 1.60 1.43 0.88 0.56 0.50 0.54 0.57 0.53 0.50 0.54 0.59 0.57 0.65 0.81 0.90 0.88 0.82 0.79 0.75 0.65 0.55 0.51 0.49 0.49 0.48 0.47 0.43 0.40 0.37 0.36 0.39", "LAK, whole hole": "0.00 0.00 0.00 0.00 0.00 0.02 0.08 0.27 0.78 1.30 1.35 1.06 0.63 0.38 0.37 0.42 0.47 0.48 0.43 0.43 0.50 0.53 0.54 0.63 0.72 0.74 0.67 0.59 0.58 0.55 0.48 0.42 0.39 0.38 0.38 0.38 0.36 0.34 0.32 0.31 0.31"}, "peaks_in_eV_(and_Mb)": {"r²SCAN, whole hole": "532.9 (1.46), 536.3 (0.51), 540.2 (0.77)", "r²SCAN, half a hole": "533.1 (1.62), 535.9 (0.57), 540.1 (0.90)", "LAK, whole hole": "532.8 (1.39), 536.3 (0.49), 540.3 (0.74)"}, "edge_eV": {"r²SCAN, whole hole": 531.56, "r²SCAN, half a hole": 531.45, "LAK, whole hole": 531.46}, "mean_energy_eV": {"r²SCAN, whole hole": 538.47, "r²SCAN, half a hole": 538.59, "LAK, whole hole": 538.43}}, "change_from_the_perfect_film_eV": {"edge": {"r²SCAN, whole hole": 0.22, "r²SCAN, half a hole": 0.24, "LAK, whole hole": 0.19}, "mean energy": {"r²SCAN, whole hole": 0.02, "r²SCAN, half a hole": -0.01, "LAK, whole hole": -0.02}}, "run_times": ["r²SCAN ground state, with core levels and field gradients, in VASP, 2 runs (179 to 180 atoms): 497 to 1,084 s each on 16 vCPUs (AMD EPYC).", "r²SCAN single point with a core hole, and its absorption at that density, in VASP, 2 runs (179 to 180 atoms): 2,289 to 3,131 s each on 16 vCPUs (AMD EPYC, Intel Xeon).", "r²SCAN single point with half a core hole, and its absorption at that density, in VASP, 2 runs (179 to 180 atoms): 2,033 to 2,617 s each on 16 vCPUs (AMD EPYC, Intel Xeon).", "LAK single point with a core hole, and its absorption at that density, in VASP, 2 runs (179 to 180 atoms): 2,068 to 3,009 s each on 16 vCPUs (AMD EPYC).", "LAK ground state, with core levels and field gradients, in VASP, 2 runs (179 to 180 atoms): 795 to 1,070 s each on 16 vCPUs (AMD EPYC, Intel Xeon)."]}